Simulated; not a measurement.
{"formula": "La2MgTiO6", "space_group": "P2_1/c", "property": "lattice thermal conductivity", "of": {"temperature_K": 300}, "method": {"name": "the phonons' Boltzmann equation with three-phonon, four-phonon and isotope scattering, and wave-like tunnelling between branches, on forces from r²SCAN", "program": "The DFT code, phono3py 4.13 and FourPhonon 1.3, with our own scripts for the force constants", "known_error": "In our test of r²SCAN near 300 K on 44 crystals that are bonded in three dimensions, it lay typically 13% above single crystals' measured values and 50% above polycrystals', and one in ten was off by a factor of 2."}, "notes": ["The conductivity is a mean over directions, for the perfect lattice as it is at 0 K, whether or not that survives to this temperature.", "The force constants were fitted to the forces in 70 randomly displaced supercells, with Born charges found by perturbation theory with r²SCAN.", "The strongest bonds set the cubic forces' share, which says little of a loosely held atom.", "The carriers' medians are weighted by the heat that each mode carries, and that of the free path needn't be the product of the other two. These medians follow whichever modes still carry the heat, so more scattering can raise them.", "Branches are counted from the lowest at each wavevector.", "The phonons' mesh has 405 wavevectors, and a listed mode's share of the heat is that of all its equivalent wavevectors together. The modes nearest Γ also stand for the longer waves that the mesh misses, so their shares, and those of the lowest frequencies, depend on the mesh.", "Tunnelling between branches is in the conductivity, and is left out of the shares of the heat and of the medians.", "The grains' walls are taken to scatter every phonon. The values by axis within one grain have the bulk crystal's tunnelling.", "Wavevectors q are in the reciprocal axes of the conventional cell.", "The remaining notes are on the crystal's structure and ground state.", "In a wide-gap oxide of Ti, V, Nb, Ta, Mo or W, the gap in r²SCAN is typically 0 to 15% below the measured edge of absorption, by our tests."], "values": {"conductivity_W_per_m_K": 4.3, "conductivity_by_axis_W_per_m_K": {"a": 4.7, "b": 3.8, "c": 4.7}, "principal_conductivities_W_per_m_K": [3.8, 4.2, 4.8], "isotopically_pure_conductivity_W_per_m_K": 4.3, "conductivity_in_100_nm_grains_W_per_m_K": 2.7, "conductivity_by_axis_within_one_100_nm_grain_W_per_m_K": {"a": 2.9, "b": 2.5, "c": 2.9}, "frequency_below_which_heat_is_carried_in_100_nm_grains_cm-1": {"50%": 66, "90%": 346}, "percent_of_heat_by_the_lowest_three_branches_in_100_nm_grains": 65, "lattice_thermal_diffusivity_mm2_per_s": 1.6, "isochoric_heat_capacity_MJ_per_m3_K": 2.69, "heat_carriers": {"median_free_path_nm": 72, "median_speed_km_per_s": 3.4, "median_lifetime_ps": 16, "percent_of_heat_capacity_that_carries_half_the_heat": 0.27}, "frequency_below_which_heat_is_carried_cm-1": {"50%": 55, "90%": 236}, "percent_of_heat_by_frequency_cm-1": {"0 to 50": 36, "50 to 100": 46, "100 to 150": 4, "150 to 200": 2, "200 to 250": 3, "250 to 300": 2, "300 to 350": 2, "350 to 400": 2, "over 400": 3}, "percent_of_heat_by_branch": {"1": 24, "2": 29, "3": 25, "4": 1, "5": 2, "6": 1, "7 to 60": 17}, "modes_that_carry_the_most_heat": [{"branch": 3, "at": "q = (1/9, 0, −1/5)", "equivalent_wavevectors": 2, "frequency_cm-1": 53, "speed_km_per_s": 6.5, "lifetime_ps": 34, "percent_of_heat": 6.0}, {"branch": 3, "at": "q = (1/9, 0, 0)", "equivalent_wavevectors": 2, "frequency_cm-1": 56, "speed_km_per_s": 6.3, "lifetime_ps": 25, "percent_of_heat": 4.3}, {"branch": 2, "at": "q = (0, 1/9, 0)", "equivalent_wavevectors": 2, "frequency_cm-1": 27, "speed_km_per_s": 4.0, "lifetime_ps": 71, "percent_of_heat": 4.1}, {"branch": 3, "at": "q = (1/9, 1/9, −1/5)", "equivalent_wavevectors": 4, "frequency_cm-1": 65, "speed_km_per_s": 5.7, "lifetime_ps": 15, "percent_of_heat": 3.2}, {"branch": 3, "at": "q = (0, 0, 1/5)", "equivalent_wavevectors": 2, "frequency_cm-1": 56, "speed_km_per_s": 6.2, "lifetime_ps": 19, "percent_of_heat": 3.2}, {"branch": 1, "at": "q = (0, 0, 1/5)", "equivalent_wavevectors": 2, "frequency_cm-1": 33, "speed_km_per_s": 3.7, "lifetime_ps": 47, "percent_of_heat": 2.8}, {"branch": 3, "at": "q = (1/9, 1/9, 0)", "equivalent_wavevectors": 4, "frequency_cm-1": 68, "speed_km_per_s": 5.6, "lifetime_ps": 13, "percent_of_heat": 2.8}, {"branch": 2, "at": "q = (1/9, 1/9, −1/5)", "equivalent_wavevectors": 4, "frequency_cm-1": 39, "speed_km_per_s": 3.6, "lifetime_ps": 31, "percent_of_heat": 2.8}], "heat_capacity_weighted_anharmonic_linewidth_percent_of_frequency": 3.0, "cubic_forces_at_classical_thermal_displacements_percent_of_harmonic": 13, "four_phonon_percent_of_heat_carrying_phonons_scattering": 6, "tunnelling_percent_of_conductivity": 13}, "structure": {"cell": {"a": 5.559, "b": 5.587, "c": 9.624, "beta": 125.19}, "sites": [["La", "4e", 0.2562, 0.032, 0.7495], ["Mg", "2a", 0, 0, 0], ["Ti", "2d", 0.5, 0, 0.5], ["O", "4e", 0.1795, 0.0172, 0.257], ["O", "4e", 0.2635, 0.7087, 0.0404], ["O", "4e", 0.3341, 0.2212, 0.0421]], "relaxed_in": "r²SCAN", "starting_structure": "a measured one from the Crystallography Open Database"}, "ground_state": {"method": "r²SCAN", "program": "dft", "energy_above_hull_meV_per_atom": 0, "magnetic_order": "none"}, "notes_on_the_results": {"notes": ["The direction of the lowest principal value lies along b.", "The conductivity would be 6% higher without four-phonon scattering, and unchanged in the relaxation-time approximation.", "Our own correction for the longest sound waves, which phono3py's mesh samples poorly, gives 19% of the conductivity.", "Tunnelling isn't calculated again for the mean values without four-phonon scattering, with one isotope of each element and in grains, but is held at 0.54 W/(m K).", "By the fitted force constants, the lowest optical mode at Γ is 87 cm⁻¹, moving the atoms mostly along b, with 88% of its kinetic energy on La and 12% on O; and the lowest mode of the waves that double the cell, at q = (0, 0, 1/2), is 68 cm⁻¹, moving the atoms mostly along b, with 82% of its kinetic energy on La and 11% on O.", "A separate calculation of its harmonic spectrum, by frozen waves, found no imaginary mode at its own wavevectors."]}, "run_times": {"this_property": ["Drawing of randomly displaced supercells: 2 s on 4 vCPUs (Intel Xeon).", "r²SCAN single point, 68 runs: from 11 s (60 atoms, 2×2×2 k-mesh) to 74 s (100 atoms, 6 k-points) on 16 vCPUs (AMD EPYC), summing to 22 min.", "r²SCAN single point, 6 runs (60 atoms, 6 k-points): 29 to 33 s each on 4 vCPUs (AMD EPYC), summing to 3.1 min.", "r²SCAN DFPT permittivity and Born charges with their ground state (20 atoms, 36 k-points, further k-points of its own for the field's response): 30 s on 16 vCPUs (AMD EPYC).", "phono3py and FourPhonon, phonon Boltzmann transport with three-phonon scattering and randomly sampled four-phonon processes, after a fit of force constants to given forces (20 atoms, 405 three-phonon q-points): 6.5 min on 16 vCPUs (Intel Xeon).", "Together these used 8.0 vCPU-hours."]}}